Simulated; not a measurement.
{"material": "amorphous Si₈₃Ca₁₇ oxynitride with 61% N", "family": "silicate glasses and oxynitrides", "design": {"base": "Si", "second": "Ca", "second_percent": 17, "third": null, "third_percent": 0, "fourth": null, "fourth_percent": 0, "nitrogen": 61}, "nominal_atomic_percent": {"Ca": 7.08, "N": 35.61, "O": 22.77, "Si": 34.55}, "method": "One cell of this glass, which learned potentials quenched from the melt and DFT then relaxed. One cell's values scatter about the glass's. Springs kept the hot anions from pairing. So fast a quench leaves more disorder than a real glass has, and the composition may really crystallise or unmix. VASP then calculated the cells in r²SCAN+rVV10 at one k-point, without spin. A cell counts as relaxed if no force is over 0.15 eV/Å. A learned potential proposes how the ions follow a strain or a field, and directions in which it slides are pinned. That can leave one cell's modulus a fifth too high. The moduli are Voigt's averages, an upper bound. Neighbours are counted within 1.32 times the cation's usual distance to its three nearest anions, and their means are over the cations. The mean bond length averages each kind of bond's median. The formation energy is from the elements' crystals and molecules, whose runs had their own cutoff and k-meshes, with no correction. The electrons' responses are plain r²SCAN's. The spectrum is of independent electrons on a finer mesh, with the empty bands raised by HSE06's shift. Tauc's line is fitted where α is 30,000 to 200,000 per cm, and no gap is given where it ends well below the cells' lowest transitions. The index is at 633 nm, from ε∞ in a finite field, with that spectrum's dispersion.", "check_against_measurements": {"summary": "Against measurements on dense films and bulk glasses of oxides and oxynitrides, this method's mean error, and its root-mean-square error in a change, were: density 1% low and 5% (45 cases); Young's modulus 18% low and 21% (29 cases); index 1% high and 3% (34 cases); dielectric constant κ 3% low and 37% (76 cases); Tauc gap 13% low and 23% (31 cases, and 1 with no value). Over amorphous materials of all sorts, they were 1% high and 2% for 50 bond lengths, and 1% high and 13% for 53 coordination numbers. No formation energy or thermal conductivity was compared.", "properties": {"density": {"bar": "met", "least_change_taken_as_resolved": "12%"}, "Young's modulus": {"bar": "missed, with an error in a change of 21% (23% among films), against a bar of 11% and 64% for predicting no change", "least_change_taken_as_resolved": "26%"}, "refractive index": {"bar": "missed, with an error in a change of 4.1% among films, against a bar of 3.5% and 19% for predicting no change", "least_change_taken_as_resolved": "7%"}, "dielectric constant κ": {"bar": "missed, with an error in a change of 37% (45% among films), against a bar of 15% and 90% for predicting no change", "least_change_taken_as_resolved": "45%"}, "Tauc gap": {"bar": "missed, with an error in a change of 23%, against a bar of 9% and 39% for predicting no change", "least_change_taken_as_resolved": "26%"}, "mean bond length": {"bar": "missed, with an error in a change of 2.7% among films, against a bar of 2% and 22% for predicting no change", "least_change_taken_as_resolved": "4%"}, "mean coordination number": {"bar": "missed, with an error in a change of 13% (15% among films), against a bar of 10% and 69% for predicting no change", "least_change_taken_as_resolved": "17%"}}}, "atoms_in_the_cell": {"Ca": 7, "N": 34, "O": 22, "Si": 33}, "density_g_per_cm3": 2.882, "youngs_modulus_gpa": 174.225, "mean_coordination": 4.45, "mean_bond_length_angstrom": 1.915, "formation_energy_ev_per_atom": -1.878, "bulk_modulus_gpa": 118.042, "shear_modulus_gpa": 69.467, "failures": [], "structure_from_the_learned_potential": {"cubic_cell_side_angstrom": 10.555, "positions_angstrom": {"Ca": [[3.803, 6.976, 1.987], [10.192, 0.095, 6.288], [4.834, 2.158, 1.043], [5.01, 5.855, 6.68], [2.726, 4.135, 10.459], [6.571, 9.496, 0.778], [9.801, 4.951, 2.057]], "N": [[3.947, 7.779, 7.734], [0.639, 7.031, 4.482], [6.679, 1.374, 2.065], [4.112, 9.825, 9.043], [2.223, 1.809, 5.394], [8.758, 8.842, 5.211], [2.683, 2.846, 2.079], [1.279, 4.456, 5.696], [6.105, 9.653, 7.005], [6.566, 0.172, 4.881], [5.999, 6.245, 2.926], [2.971, 0.431, 0.785], [8.978, 0.712, 3.721], [8.655, 6.27, 3.875], [1.992, 8.826, 2.333], [3.978, 2.097, 9.395], [0.701, 0.737, 2.19], [3.508, 3.804, 7.032], [6.801, 5.373, 0.013], [9.73, 1.59, 8.704], [9.384, 6.644, 6.716], [2.756, 7.394, 10.32], [9.334, 9.299, 8.267], [8.248, 4.118, 8.072], [10.474, 7.297, 9.312], [5.027, 1.926, 6.587], [9.309, 2.633, 1.568], [9.969, 2.454, 6.176], [4.514, 4.543, 1.569], [7.746, 1.249, 7.343], [3.027, 6.594, 5.648], [10.175, 8.833, 2.855], [8.07, 7.882, 10.55], [1.946, 5.88, 8.195]], "O": [[0.998, 5.449, 0.38], [4.156, 3.524, 4.319], [0.225, 2.926, 3.682], [1.211, 3.324, 8.316], [4.639, 9.067, 1.814], [1.111, 8.196, 7.064], [3.505, 10.049, 6.188], [5.473, 7.671, 10.011], [7.085, 2.782, 10.385], [7.722, 0.097, 9.968], [3.469, 0.169, 3.552], [6.342, 7.67, 5.106], [7.073, 6.495, 8.195], [1.161, 2.351, 0.041], [1.758, 0.666, 8.778], [7.468, 9.48, 2.885], [10.435, 9.513, 0.251], [7.217, 3.974, 2.172], [2.476, 5.322, 3.311], [5.64, 4.001, 8.504], [1.326, 9.776, 4.815], [7.073, 5.389, 5.798]], "Si": [[4.453, 9.403, 7.368], [9.993, 1.754, 2.785], [8.932, 2.576, 7.467], [0.696, 2.9, 5.249], [6.947, 6.913, 9.834], [1.858, 5.812, 4.783], [1.045, 8.506, 3.75], [8.043, 5.616, 7.15], [7.021, 4.092, 9.414], [8.918, 9.531, 3.634], [6.135, 5.1, 1.706], [3.22, 0.587, 9.589], [10.194, 7.831, 7.735], [9.503, 7.09, 5.026], [8.524, 0.315, 8.659], [7.682, 2.584, 1.391], [3.708, 2.728, 5.679], [2.667, 0.188, 4.973], [0.763, 1.937, 9.076], [2.452, 7.182, 7.101], [7.021, 6.365, 4.229], [3.342, 9.897, 2.114], [1.367, 6.548, 9.802], [9.445, 8.535, 9.921], [6.335, 0.803, 6.476], [1.85, 1.654, 1.365], [4.574, 2.838, 8.033], [1.914, 4.414, 7.326], [3.97, 8.103, 9.457], [6.933, 9.113, 5.539], [7.242, 0.568, 3.371], [0.533, 9.669, 1.696], [3.487, 4.038, 2.869]]}}, "structure_relaxed_by_dft": {"cubic_cell_side_angstrom": 10.545, "positions_angstrom": {"Ca": [[3.804, 6.967, 1.971], [10.191, 0.094, 6.294], [4.832, 2.171, 1.034], [5.007, 5.852, 6.674], [2.698, 4.134, 10.464], [6.565, 9.486, 0.784], [9.767, 4.943, 2.046]], "N": [[3.952, 7.763, 7.734], [0.636, 7.022, 4.473], [6.667, 1.363, 2.052], [4.115, 9.813, 9.044], [2.218, 1.807, 5.386], [8.753, 8.823, 5.206], [2.691, 2.851, 2.065], [1.275, 4.452, 5.689], [6.103, 9.64, 6.997], [6.561, 0.171, 4.878], [5.989, 6.242, 2.919], [2.981, 0.434, 0.791], [8.968, 0.71, 3.702], [8.644, 6.257, 3.869], [1.998, 8.823, 2.328], [3.975, 2.104, 9.39], [0.703, 0.74, 2.19], [3.494, 3.797, 7.029], [6.799, 5.367, 0.011], [9.726, 1.587, 8.688], [9.379, 6.635, 6.712], [2.758, 7.37, 10.325], [9.322, 9.294, 8.258], [8.241, 4.119, 8.068], [10.464, 7.301, 9.307], [5.027, 1.93, 6.579], [9.298, 2.631, 1.547], [9.949, 2.447, 6.153], [4.509, 4.54, 1.552], [7.735, 1.249, 7.343], [3.024, 6.585, 5.649], [10.166, 8.822, 2.84], [8.061, 7.88, 0.009], [1.94, 5.877, 8.195]], "O": [[0.973, 5.445, 0.394], [4.159, 3.527, 4.314], [0.221, 2.928, 3.666], [1.2, 3.326, 8.316], [4.645, 9.049, 1.817], [1.115, 8.199, 7.061], [3.505, 10.037, 6.192], [5.465, 7.654, 10.022], [7.059, 2.776, 10.367], [7.725, 0.101, 9.972], [3.482, 0.152, 3.563], [6.338, 7.658, 5.107], [7.064, 6.5, 8.187], [1.169, 2.345, 0.045], [1.762, 0.662, 8.769], [7.456, 9.466, 2.883], [10.427, 9.518, 0.246], [7.203, 3.961, 2.166], [2.484, 5.325, 3.306], [5.63, 4.015, 8.49], [1.324, 9.764, 4.811], [7.064, 5.378, 5.794]], "Si": [[4.455, 9.386, 7.37], [9.977, 1.755, 2.77], [8.924, 2.574, 7.456], [0.688, 2.901, 5.235], [6.944, 6.909, 9.83], [1.854, 5.809, 4.777], [1.042, 8.493, 3.739], [8.038, 5.615, 7.145], [7.017, 4.092, 9.401], [8.913, 9.515, 3.629], [6.13, 5.097, 1.698], [3.224, 0.588, 9.581], [10.185, 7.824, 7.729], [9.492, 7.078, 5.02], [8.518, 0.315, 8.653], [7.671, 2.57, 1.379], [3.704, 2.728, 5.672], [2.664, 0.187, 4.977], [0.765, 1.934, 9.071], [2.451, 7.177, 7.102], [7.012, 6.348, 4.221], [3.352, 9.89, 2.117], [1.356, 6.545, 9.802], [9.431, 8.536, 9.914], [6.328, 0.798, 6.469], [1.855, 1.65, 1.372], [4.571, 2.842, 8.024], [1.903, 4.416, 7.321], [3.966, 8.09, 9.459], [6.938, 9.099, 5.537], [7.23, 0.569, 3.366], [0.54, 9.663, 1.691], [3.49, 4.04, 2.862]]}}, "run_times": ["melt and quench on the learned potential PET-MAD-S 1.6 (with VASP's single points, to correct its pressure), 6 runs (96 to 101 atoms): 5,778 to 6,545 s each on 4 vCPUs (AMD EPYC).", "r²SCAN+rVV10 relaxation in VASP, 6 runs (96 to 101 atoms): 216 to 523 s each on 16 vCPUs (AMD EPYC, Intel Xeon).", "r²SCAN response to a field in VASP, 4 runs (101 atoms): 844 to 1,541 s each on 16 vCPUs (AMD EPYC, Intel Xeon).", "r²SCAN+rVV10 force constants in VASP, 4 runs (101 atoms): 485 to 523 s each on 16 vCPUs (AMD EPYC).", "r²SCAN+rVV10 elastic constants in VASP, 6 runs (96 to 101 atoms): 694 to 1,055 s each on 16 vCPUs (AMD EPYC, Intel Xeon).", "HSE06 levels in VASP, 4 runs (101 atoms): 98 to 147 s each on 16 vCPUs (AMD EPYC, Intel Xeon).", "r²SCAN optical spectrum in VASP, 4 runs (101 atoms): 496 to 603 s each on 16 vCPUs (AMD EPYC)."]}